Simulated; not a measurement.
{"formula": "TlLaGeSe4", "space_group": "Pbca", "property": "point defect", "of": {"defect": "Tl vacancy"}, "method": {"name": "HSE06 supercell at one k-point, with the atoms held where r²SCAN+rVV10 left them after a search in PBEsol, and corrected for its size", "program": "VASP 6.6.1, with our DFT code for the band gap and the permittivities, and pydefect 0.10.1 for the correction", "known_error": "This sort of defect wasn't checked systematically, but donors' levels deeper than 0.1 eV were 0.3 eV from measured ones on average, and anion vacancies' 0.5 eV; it binds localised holes less deeply than our study in r²SCAN, by up to 2 eV in the widest gaps."}, "notes": ["A shallow level's depth isn't the hybrid's own, since the model takes its mass and permittivity from the study in r²SCAN.", "The remaining notes are on the crystal's structure and ground state.", "The gap in r²SCAN+rVV10 is typically 20 to 30% too narrow, by our tests.", "With spin–orbit coupling a gap in r²SCAN+rVV10 is usually too narrow, so it needn't be nearer the real one than the gap without."], "caution": "The crystal's structure or ground state is in some doubt; see the notes after the results.", "structure": {"cell": {"a": 7.132, "b": 19.116, "c": 11.54}, "sites": [["Tl", "8c", 0.1695, 0.1969, 0.2476], ["La", "8c", 0.2277, 0.0664, 0.8935], ["Ge", "8c", 0.2158, 0.1134, 0.5564], ["Se", "8c", 0.0331, 0.685, 0.0015], ["Se", "8c", 0.0726, 0.5844, 0.4069], ["Se", "8c", 0.0932, 0.6605, 0.7031], ["Se", "8c", 0.1232, 0.0047, 0.6411]], "relaxed_in": "r²SCAN+rVV10", "starting_structure": "a measured one from the Crystallography Open Database"}, "values": {"host_band_gap_eV": 1.99, "stable_charges": [0, -1], "further_charges_may_be_stable": true, "transition_levels": [{"charges": "0/-1", "above_valence_band_eV": 0.06, "below_conduction_band_eV": 1.93, "kind": "shallow acceptor"}]}, "ground_state": {"method": "r²SCAN+rVV10", "program": "our DFT code", "energy_above_hull_meV_per_atom": 0, "magnetic_order": "none"}, "notes_on_the_results": {"notes": ["Charges from +1 to −1 were calculated, in a supercell of 112 atoms whose images lie 13.6 Å apart. There, at one mean-value k-point, away from Γ, VASP relaxed six defect structures with PBEsol, and then, with r²SCAN+rVV10, the best at each charge that the defect held. A relaxation stops, often at its first step in the second functional, once it is predicted to gain under 4 meV more in the first or 8 meV in the second, and that gain is counted. One that runs out of steps may have up to 50 meV left. The size correction (after Kumagai and Oba) uses a static permittivity taken as 14.4 to 19.1 by axis. In our DFT code's perturbation theory with r²SCAN a polar vibration is too near zero in frequency to fix the permittivity, and that vibration is taken as real and very soft.", "VASP then ran HSE06 on two of the defect's structures and on the perfect cell, with the atoms held. Those are the states that were stable in r²SCAN or might become so, and the hybrid hasn't tested any other charge. The valence-band top is the perfect cell's highest level, moved by r²SCAN's step from its k-point to the true top, and the gap of 2.0 eV is HSE06's by our DFT code. These values leave out spin–orbit coupling, which narrows the ground state's gap by 0.13 eV.", "As the Fermi level rises through the gap, the defect's charge goes from 0 to −1. (0/−1) is shallow: no deeper state of its hole was found, and a hydrogen-like model with a calculated band mass of 1.2 free-electron masses binds it by roughly 0.058 eV. No positive state was found to be stable in the gap (but no starting structure put a second hole into the first one's distortion).", "Counting from the valence-band top, the study from r²SCAN+rVV10's energies, in the same gap, has (0/−1) at 0.10 eV. That study's energy at a charge of 0 isn't plain r²SCAN's, whose self-interaction tends to spread a carrier. The trapped hole's energy is taken from its orbital, as calculated in the same structure without that carrier.", "At a charge of −1, its 7 nearest Se (at first 3.24 to 3.93 Å away) move by under 0.05 Å on average, its 2 nearest Tl (at first 3.57 Å away) move about 0.25 Å inwards, and its nearest Ge (at first 3.92 Å away) moves about 0.05 Å inwards.", "The remaining notes are on the crystal's structure and ground state.", "The ground state's band edges weren't searched for again with spin–orbit coupling, so its gap with that may be too wide."]}, "run_times": {"this_property": ["Our DFT code, r²SCAN single point (56 atoms, 6 k-points): 1.7 min on 4 vCPUs (Intel Xeon).", "Our DFT code, r²SCAN single point (56 atoms, 30 k-points): 59 s on 16 vCPUs (Intel Xeon).", "Our DFT code, r²SCAN single point with band energies, 5 runs (56 atoms): from 33 s (6 k-points, bands at 23 k-points) to 1.8 min (6 k-points, bands at 42 k-points) on 16 vCPUs, summing to 4.8 min.", "Our DFT code, HSE06 single point with band energies (56 atoms, 4 k-points, bands at 3 k-points): 17 min on 32 vCPUs (Intel Xeon).", "Our DFT code, r²SCAN DFPT Γ-point phonons, permittivity and Born charges with their ground state (56 atoms, 12 k-points, further k-points of its own for the field's response): 16 min on 16 vCPUs (Intel Xeon).", "pydefect, finite-size charge corrections, 15 runs: 2 to 8 s each on 4 vCPUs, summing to 52 s.", "Its runs, timed or not, include those on the perfect crystal, and the semilocal search for the defect's structures."]}}